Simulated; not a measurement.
{"formula": "BiScO4", "space_group": "P2/c", "property": "effective masses", "method": {"name": "r²SCAN without spin–orbit coupling or phonons, as the bare bands' conductivity masses, averaged over each edge's carriers at 300 K", "program": "The DFT code and BoltzTraP2 26.3.1"}, "notes": ["A carrier's mass is the harmonic mean over directions.", "The distance to the next band is the least at one k-point, among the states within 0.1 eV of the edge.", "Spin–orbit coupling on its heavy atoms can change the masses markedly.", "Coordinates of k are in the reciprocal axes of the conventional cell.", "The remaining notes are on the crystal's structure and ground state.", "The gap in r²SCAN is typically 20 to 30% too narrow, by our tests."], "caution": "Some of these results are doubtful; see the notes after them.", "structure": {"cell": {"a": 4.903, "b": 5.804, "c": 5.324, "beta": 91.31}, "sites": [["Bi", "2e", 0, 0.1751, 0.25], ["Sc", "2f", 0.5, 0.6643, 0.25], ["O", "4g", 0.2291, 0.1057, 0.9253], ["O", "4g", 0.2723, 0.3964, 0.4205]], "relaxed_in": "r²SCAN", "starting_structure": "a calculated one from the Open Quantum Materials Database"}, "values": {"electron_mass_mₑ": 0.44, "electron_masses_by_direction_mₑ": {"along b": 0.36, "at 18° from the normal to the bc plane": 0.37, "at 18° from c": 0.77}, "electron_density_of_states_mass_mₑ": 0.44, "effective_density_of_conduction_states_at_300_K_per_cm3": 7.4e+18, "conduction_bottom_at": "Γ", "distance_to_the_next_conduction_band_eV": 1.43, "hole_mass_mₑ": 3.1, "hole_masses_by_direction_mₑ": {"at 29° from a": 2.0, "along b": 3.6, "at 29° from the normal to the ab plane": 5.1}, "hole_density_of_states_mass_mₑ": 5.5, "effective_density_of_valence_states_at_300_K_per_cm3": 3.2e+20, "valence_top_at": "near k = (0.38, 0, −0.12)", "distance_to_the_next_valence_band_eV": 0.0}, "ground_state": {"method": "r²SCAN", "program": "dft", "energy_above_hull_meV_per_atom": 23, "magnetic_order": "none"}, "notes_on_the_results": {"notes": ["HSE06 puts the valence top at zone-boundary point k = (0, 0.5, 0), so the holes' masses may differ from these.", "The gap of these bands, 1.56 eV, is well under HSE06's with spin–orbit coupling, 2.63, so their edges may be other states than the real ones, or have other shapes."], "on_the_method": {"known_error": "We have no test on bands as narrow as its holes', whose masses depend strongly on the functional, and whose real carriers often hop as small polarons."}}, "run_times": {"this_property": ["r²SCAN single point with band energies, 5 runs (12 atoms, 60 k-points): from 6 s (bands at 111 k-points) to 13 s (bands at 262 k-points) on 16 vCPUs (AMD EPYC), summing to 49 s.", "r²SCAN single point with band energies (12 atoms, 60 k-points, bands at 1 k-point): 7 s on 4 vCPUs (AMD EPYC).", "BoltzTraP2, band interpolation and Boltzmann transport (12 atoms, 5 bands, 626 irreducible k-points): 8 s on 4 vCPUs (Intel Xeon).", "Together these used 14 vCPU-minutes."]}}